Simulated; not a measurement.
{"formula": "Fe3(PO4)2", "space_group": "P2_1/c", "property": "dielectric response", "method": {"name": "r²SCAN+U (U = 2.5 eV on Fe) finite displacements for the vibrations and the Born charges, by forces and Berry phases, and HSE06 perturbation theory for the electronic permittivity, at 0 K, in its magnetic order and averaged over that order's domains", "program": "dft", "known_error": "In our tests of this method on magnetic insulators in which HSE06 gave a value, most of them with a U, the electronic permittivity was typically 5% from the measured one (12 crystals, whose mean errors reached 10%), and the static one typically 7% (15, many measured at room temperature, whose mean errors reached 21%)."}, "notes": ["Perturbation theory here doesn't take r²SCAN with spin, so the electronic permittivity is HSE06's, on the same structure.", "The indices and the reflectance, at normal incidence, hold well below the gap and above the vibrations, and the polarisability is by Clausius and Mossotti's relation. A single permittivity is a mean over directions, and the single index and the reflectance follow from the mean electronic permittivity. The principal indices are listed lowest first, and the birefringence is their spread.", "Tensors have x along a and y in the plane of a and b, and a Born tensor is that of the atom at its site's listed position, with a row for each direction of the field. An element's sites are numbered in the structure's order.", "The listed frequencies are harmonic, at Γ and transverse, with each degenerate set given once. Stability away from Γ wasn't calculated.", "The remaining notes are on the crystal's structure and ground state.", "A real form can lie above another if it is made at high pressure or temperature. DFT can also misrank two forms, as r²SCAN puts rutile above anatase, and hcp Co above bcc.", "In our tests on oxides, the gap in r²SCAN with a U missed measured ones by 0.5 eV on average, and was about as often too wide as too narrow.", "r²SCAN+U can choose the wrong magnetic order, or give one to a crystal that really has none."], "caution": "The crystal's structure or ground state is in some doubt; see the notes after the results.", "structure": {"cell": {"a": 8.893, "b": 11.179, "c": 6.181, "beta": 99.75}, "sites": [["Fe", "4e", 0.0717, 0.1169, 0.1283], ["Fe", "4e", 0.2749, 0.0859, 0.6677], ["Fe", "4e", 0.3621, 0.6931, 0.6179], ["P", "4e", 0.0939, 0.6348, 0.891], ["P", "4e", 0.3966, 0.0877, 0.1946], ["O", "4e", 0.0561, 0.2057, 0.6079], ["O", "4e", 0.0746, 0.5617, 0.6746], ["O", "4e", 0.1317, 0.5607, 0.0982], ["O", "4e", 0.2254, 0.7235, 0.8739], ["O", "4e", 0.2747, 0.0878, 0.9832], ["O", "4e", 0.3023, 0.126, 0.3704], ["O", "4e", 0.4663, 0.5385, 0.7378], ["O", "4e", 0.479, 0.6791, 0.3257]], "relaxed_in": "r²SCAN+U (U = 2.5 eV on Fe)", "starting_structure": "a measured one from the Crystallography Open Database"}, "values": {"static_permittivity": 10.5, "electronic_permittivity": 3.05, "ionic_permittivity": 7.48, "refractive_index": 1.75, "principal_refractive_indices": [1.742, 1.742, 1.757], "birefringence": 0.015, "reflectance_below_the_gap": 0.074, "electronic_polarisability_Å3_per_formula_unit": 14.7, "static_permittivity_tensor": [[14.0, 0, -1.03], [0, 8.53, 0], [-1.03, 0, 9.08]], "electronic_permittivity_tensor": [[3.07, 0, -0.03], [0, 3.03, 0], [-0.03, 0, 3.06]], "born_charges_e": [{"site": "Fe1", "mean": 2.42, "tensor": [[2.31, -0.17, 0.11], [-0.13, 2.84, -0.11], [0.03, -0.15, 2.11]]}, {"site": "Fe2", "mean": 2.4, "tensor": [[2.37, -0.06, -0.05], [-0.07, 1.85, -0.04], [-0.04, -0.07, 2.99]]}, {"site": "Fe3", "mean": 2.37, "tensor": [[2.28, -0.24, -0.06], [-0.37, 2.42, -0.24], [-0.08, -0.11, 2.41]]}, {"site": "P1", "mean": 3.64, "tensor": [[3.67, 0.2, -0.05], [0.01, 3.64, -0.05], [-0.05, 0.14, 3.61]]}, {"site": "P2", "mean": 3.67, "tensor": [[3.87, -0.04, -0.16], [0.13, 3.75, -0.16], [-0.08, 0.08, 3.38]]}, {"site": "O1", "mean": -1.84, "tensor": [[-2.16, -0.42, -0.05], [-0.38, -2.2, -0.04], [0.04, -0.01, -1.16]]}, {"site": "O2", "mean": -1.88, "tensor": [[-1.28, 0.02, -0.14], [-0.02, -2.08, -0.6], [-0.11, -0.56, -2.28]]}, {"site": "O3", "mean": -1.71, "tensor": [[-1.38, 0.19, 0], [0.22, -1.82, 0.59], [0.01, 0.51, -1.92]]}, {"site": "O4", "mean": -1.82, "tensor": [[-2.19, -0.68, 0.07], [-0.74, -1.69, -0.19], [0, -0.25, -1.58]]}, {"site": "O5", "mean": -1.84, "tensor": [[-1.86, 0.09, -0.26], [0.03, -1.08, 0], [-0.28, 0.01, -2.59]]}, {"site": "O6", "mean": -1.84, "tensor": [[-1.96, 0.13, 0.56], [0.09, -1.2, -0.04], [0.63, -0.1, -2.35]]}, {"site": "O7", "mean": -1.78, "tensor": [[-1.66, -0.35, -0.17], [-0.23, -2.49, 0], [-0.2, -0.02, -1.2]]}, {"site": "O8", "mean": -1.79, "tensor": [[-2.01, 0.81, 0.19], [0.8, -1.94, 0.1], [0.11, 0.15, -1.42]]}], "infrared_active_frequencies_cm-1": [66, 69, 76, 89, 95, 97, 105, 117, 123, 126, 133, 135, 147, 147, 161, 162, 164, 176, 183, 185, 194, 194, 205, 212, 216, 222, 239, 249, 252, 263, 264, 284, 290, 312, 317, 345, 376, 388, 395, 405, 412, 431, 451, 453, 476, 494, 497, 531, 542, 549, 563, 573, 574, 582, 584, 605, 628, 630, 635, 950, 957, 967, 967, 971, 985, 992, 996, 1004, 1004, 1041, 1062, 1075, 1123, 1135, 1147], "permittivity_that_each_adds": [0.14, 1.24, 0.01, 0.18, 0.62, 0.09, 0.01, 0.24, 0.2, 0.0, 0.0, 0.46, 0.05, 0.04, 0.05, 0.19, 0.04, 0.16, 1.12, 0.25, 0.03, 0.0, 0.08, 0.2, 0.12, 0.05, 0.01, 0.0, 0.02, 0.01, 0.01, 0.13, 0.05, 0.06, 0.22, 0.0, 0.18, 0.02, 0.0, 0.16, 0.0, 0.02, 0.0, 0.02, 0.01, 0.01, 0.01, 0.07, 0.04, 0.01, 0.01, 0.01, 0.02, 0.02, 0.05, 0.07, 0.01, 0.04, 0.0, 0.0, 0.0, 0.01, 0.02, 0.12, 0.02, 0.01, 0.13, 0.16, 0.0, 0.05, 0.04, 0.02, 0.02, 0.02, 0.01], "other_optical_frequencies_cm-1": [65, 72, 77, 80, 90, 105, 112, 114, 123, 125, 129, 135, 144, 151, 156, 161, 162, 169, 171, 182, 183, 193, 199, 202, 208, 209, 216, 221, 236, 238, 245, 254, 258, 264, 299, 317, 320, 323, 346, 389, 393, 403, 408, 409, 431, 447, 455, 461, 464, 469, 537, 546, 557, 562, 573, 581, 588, 600, 617, 633, 643, 644, 960, 960, 963, 964, 993, 995, 1002, 1002, 1013, 1035, 1038, 1042, 1086, 1101, 1119, 1127], "highest_polar_longitudinal_frequency_cm-1": 1170}, "measured": ["Measured on Fe3(PO4)2 (sarcopside, P21/c): refractive index 1.73 (at 589 nm, greatest principal value, natural mineral).", "Measured on Fe3(PO4)2 (sarcopside, P21/c): refractive index 1.675 (at 589 nm, least principal value, natural mineral).", "Measured on Fe3(PO4)2 (sarcopside, P21/c): refractive index 1.728 (at 589 nm, middle principal value, natural mineral)."], "ground_state": {"method": "r²SCAN+U", "program": "dft", "energy_above_hull_meV_per_atom": 15, "magnetic_order": "ferrimagnetic"}, "notes_on_the_results": {"notes": ["Of the 7.48 that the ions add to the mean permittivity, 1.24 comes from the vibration at 69 cm⁻¹ (kinetic energy 61% Fe and 36% O), 1.12 from that at 183 cm⁻¹ (48% O and 42% Fe) and 0.62 from that at 95 cm⁻¹ (74% Fe and 24% O). The lowest vibration that adds 0.1 or more is at 66 cm⁻¹ (67% Fe, 21% O and 11% P), and adds 0.14. The polar vibrations' mean frequency, weighted by what each adds and taken over inverse squares, is 118 cm⁻¹.", "The lowest optical vibration's kinetic energy is 72% Fe and 23% O, and the highest one's 60% O and 40% P.", "The structure's symmetry forbids piezoelectricity.", "For comparison, the crystal was relaxed again and calculated wholly in PBEsol, with a U of 3.5 eV on Fe. Its volume there is 0.3% smaller. Its gap on the k-mesh is then 2.81 eV. That gives a mean electronic permittivity of 3.45 and a static one of 11.2, with the lowest vibration at 64 cm⁻¹. That relaxation, and any run in PBEsol with phonons or Berry phases, count in this record's times, but not in its values.", "The remaining notes are on the crystal's structure and ground state.", "The crystal lies 15 meV per atom above another structure of this formula, a measured one (COD 9017503) in space group P2_1/c too but with its atoms arranged differently.", "Its opposed Fe moments are equal, as in an antiferromagnet, and it counts as ferrimagnetic only because no symmetry relates their sites."]}, "run_times": {"this_property": ["r²SCAN+U finite-difference Γ-point phonons with their ground state (52 atoms, 20 k-points, spin-polarised): 21 min on one H100 GPU.", "r²SCAN+U single point with Berry-phase polarisation, 93 runs (52 atoms, 24 k-points, spin-polarised): 3.0 to 15 min each on 16 vCPUs, summing to 10 h.", "r²SCAN+U single point with Berry-phase polarisation, 64 runs (52 atoms, 24 k-points, spin-polarised): 34 to 39 s each on one H100 GPU, summing to 38 min.", "HSE06 single point (52 atoms, 6 k-points, spin-polarised): 25 min on 16 vCPUs (Intel Xeon).", "HSE06 DFPT permittivity and Born charges with their ground state (52 atoms, 6 k-points, spin-polarised): 52 min on 32 vCPUs (AMD EPYC).", "PBEsol+U single point, 3 runs (52 atoms, spin-polarised): from 47 s (20 k-points) to 5.3 min (72 k-points) on 4 vCPUs, summing to 7.8 min.", "PBEsol+U search for the lowest filling of the orbitals (52 atoms, 6 k-points, spin-polarised, light settings): 10 s on one H100 GPU.", "PBEsol+U relaxation (52 atoms, 20 k-points, spin-polarised, 7 steps): 49 s on 16 vCPUs (AMD EPYC).", "PBEsol+U single point with band energies (52 atoms, 72 k-points, bands at 53 k-points, spin-polarised): 5 s on one H100 GPU.", "PBEsol+U single point with band energies (52 atoms, 72 k-points, bands at 14 k-points, spin-polarised): 80 s on 16 vCPUs (Intel Xeon).", "PBEsol+U DFPT Γ-point phonons, permittivity and Born charges with their ground state (52 atoms, 32 k-points, spin-polarised): 68 min on one H100 GPU.", "Together these used 197 vCPU-hours and 2.1 h of an H100."]}}